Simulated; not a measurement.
{"formula": "La2Ni3RhSi4", "space_group": "P-4m2", "property": "relaxed structure and formation energy", "method": {"name": "r²SCAN", "program": "dft", "known_error": "On magnetic metals in our tests, it missed measured formation enthalpies by 0.08 eV per atom and volumes by 2% on average. Its competing phases and elements may have used any of our builds. Put on one zero, their energies agreed within 0.13 meV per atom in nine of ten, but about one magnetic run in fifty ended in another state."}, "notes": ["A learned potential took the relaxation's first steps, and DFT finished it. No distortion of lower symmetry was looked for, except any that an order of spins or orbitals brings, so the crystal may be unstable against one.", "The hull is built from a list of measured and predicted phases of these elements, in the same method. Most of those were relaxed by a learned potential and then loosely by DFT, which in a few left the potential's cell as it was.", "In our tests the cohesive energies of 22 transition metals missed by 0.4 eV per atom on average, and a compound carries its elements' errors in proportion.", "The states at the Fermi level are averaged over about 0.1 eV.", "A label such as Ni1 counts that element's sites, in the structure's order.", "The formation energy is relative to double hcp La, ferromagnetic fcc Ni, fcc Rh and diamond Si.", "Our list of phases has no other structure of this formula, so none was compared."], "caution": "Some of these results are doubtful; see the notes after them.", "structure": {"cell": {"a": 4.072, "c": 9.882}, "sites": [["La", "2g", 0, 0.5, 0.2587], ["Ni", "1a", 0, 0, 0], ["Ni", "2g", 0, 0.5, 0.6199], ["Rh", "1b", 0.5, 0.5, 0], ["Si", "1c", 0.5, 0.5, 0.5], ["Si", "1d", 0, 0, 0.5], ["Si", "2g", 0, 0.5, 0.8709]], "relaxed_in": "r²SCAN", "before_relaxation": {"source": "a calculated one from the Alexandria database", "space_group": "P-4m2", "cell": {"a": 4.095, "c": 9.876}, "sites": [["La", "2g", 0, 0.5, 0.2584], ["Ni", "1a", 0, 0, 0], ["Ni", "2g", 0, 0.5, 0.6206], ["Rh", "1b", 0.5, 0.5, 0], ["Si", "1c", 0.5, 0.5, 0.5], ["Si", "1d", 0, 0, 0.5], ["Si", "2g", 0, 0.5, 0.8692]]}}, "values": {"formation_energy_eV_per_atom": -0.859, "energy_above_hull_meV_per_atom": 17, "cohesive_energy_eV_per_atom": 5.45, "band_gap_eV": 0.0, "states_at_fermi_level_per_eV_per_atom": 0.47, "unenhanced_sommerfeld_coefficient_mJ_per_K2_per_mol_of_atoms": 1.12, "density_g_per_cm3": 6.78, "volume_Å3_per_atom": 16.38, "magnetic_order": "antiferromagnetic", "kind_of_order_is_decided_in_this_method": false, "net_moment_μB_per_formula_unit": 0.0, "dimensions_of_bonding": 3, "is_polar": false, "nearest_neighbours_Å": {"Ni–Si": 2.36, "Rh–Si": 2.4, "La–Ni": 3.12}, "neighbours": {"La": "6 Ni (4 at 3.12 and 2 at 3.27 Å), 8 Si (4 at 3.14 and 4 at 3.15 Å) and 2 Rh at 3.27 Å", "Ni1": "4 Si at 2.40 Å, 4 Rh at 2.88 Å and 4 La at 3.27 Å", "Ni2": "5 Si (4 at 2.36 and 1 at 2.48 Å) and 4 La at 3.12 Å", "Rh": "4 Si at 2.40 Å, 4 Ni at 2.88 Å and 4 La at 3.27 Å", "Si1 and Si2": "4 Ni at 2.36 Å, 4 Si at 2.88 Å and 4 La at 3.14 Å", "Si3": "3 Ni (2 at 2.40 and 1 at 2.48 Å), 2 Rh at 2.40 Å and 4 La at 3.15 Å"}, "shortest_distances_of_other_pairs_Å": {"Ni–Ni": 3.73}, "lowest_mixture_of_other_formulas": [{"formula": "LaNi2Si2", "space_group": "I4/mmm", "share_of_atoms": 0.5, "formation_energy_eV_per_atom": -0.778, "structure_is_from": "the Materials Project"}, {"formula": "LaNiRhSi2", "space_group": "P4/nmm", "share_of_atoms": 0.5, "formation_energy_eV_per_atom": -0.976, "structure_is_by_analogy": true}], "energy_above_that_mixture_meV_per_atom": 17}, "notes_on_the_results": {"notes": ["The magnetic order is undecided, since the lowest states are too close to rank with confidence. DFT often gives a metal weak moments that the real one lacks, so this one's may not be real."]}, "run_times": {"relaxation_and_ground_state": ["The learned potential PET-OMat, first guess at the structure, which DFT may not use (10 atoms): 8 s on 4 vCPUs (Intel Xeon).", "r²SCAN single point, 8 runs: from 11 s (10 atoms, 196 k-points, light settings) to 45 s (20 atoms, 98 k-points, spin-polarised, light settings) on 4 vCPUs (AMD EPYC), summing to 3.4 min.", "r²SCAN single point, 6 runs (spin-polarised): from 14 s (10 atoms, 576 k-points) to 35 s (20 atoms, 128 k-points, light settings) on 16 vCPUs (AMD EPYC), summing to 2.7 min.", "r²SCAN relaxation, 2 runs (10 atoms, spin-polarised): 15 s (256 k-points, 5 steps) and 26 s (576 k-points, 4 steps) on 16 vCPUs (AMD EPYC).", "r²SCAN single point with band energies (20 atoms, 288 k-points, bands at 87 k-points, spin-polarised): 70 s on 16 vCPUs (AMD EPYC).", "Together these used 87 vCPU-minutes."]}}